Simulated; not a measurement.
{"formula": "CuSe2O5", "space_group": "Pbcn", "property": "magnetic ground state among collinear orders", "method": {"name": "r²SCAN", "program": "dft", "known_error": "On insulators without a U in our tests, it told rightly whether a magnet has a net moment or is an antiferromagnet in 124 of 135, missed measured ordered moments by 0.4 μB on average, and gave an order to 9 of 22 that really have none. Its competing phases and elements may have used any of our builds. Put on one zero, their energies agreed within 0.13 meV per atom in nine of ten, but about one magnetic run in fifty ended in another state."}, "notes": ["The moments are spins alone, and a site's is that within a sphere whose radius is about 0.4 of its atom's shortest bond.", "A label such as O2 counts that element's sites, in the structure's order.", "r²SCAN binds monovalent Cu in oxides too weakly against divalent Cu and the metal, by about 0.1 eV for each Cu atom in our test against measurement. So it makes Cu₂O unstable against CuO and Cu, though the real one is stable."], "caution": "Some of these results are doubtful; see the notes after them.", "structure": {"cell": {"a": 6.696, "b": 10.731, "c": 5.859}, "sites": [["Cu", "4c", 0, 0.0647, 0.25], ["Se", "8d", 0.1281, 0.346, 0.0169], ["O", "4c", 0, 0.4286, 0.25], ["O", "8d", 0.1585, 0.0653, 0.5285], ["O", "8d", 0.1976, 0.2143, 0.1438]], "relaxed_in": "r²SCAN", "starting_structure": "a calculated one from the Alexandria database"}, "values": {"magnetic_order": "antiferromagnetic", "kind_of_order_is_decided_in_this_method": true, "net_moment_μB_per_formula_unit": 0.0, "site_moments_μB": {"Cu": [0.69, -0.69], "O2": [0.04, -0.04]}, "list_of_orders": [{"order": "the ground state's order (spins opposed in all of the Cu–Cu pairs at 3.24 Å, half at 5.97 Å and half at 6.32 Å)", "energy_meV_per_magnetic_atom": -12.6}, {"order": "spins opposed in all of the Cu–Cu pairs at 3.24 Å, none at 5.97 Å and all at 6.32 Å", "energy_meV_per_magnetic_atom": -11.1}, {"order": "spins opposed in all of the Cu–Cu pairs at 3.24 Å, all at 5.97 Å and none at 6.32 Å", "energy_meV_per_magnetic_atom": -10.6}, {"order": "spins opposed in half of the Cu–Cu pairs at 3.24 Å, half at 5.97 Å and half at 6.32 Å", "energy_meV_per_magnetic_atom": -7.6}, {"order": "parallel spins", "energy_meV_per_magnetic_atom": 0}]}, "ground_state": {"method": "r²SCAN", "program": "dft", "energy_above_hull_meV_per_atom": 30}, "notes_on_the_results": {"notes": ["By their coarse meshes of k-points, the list's energies can be several meV off.", "The crystal lies 30 meV per atom above another structure of this formula, a measured one (COD 2211417) in space group C2/c.", "Spins are opposed in all of the Cu–Cu pairs at 3.24 Å. The spins form (102) layers 1.3 Å apart, two up and two down.", "This is the lowest state found from 12 collinear starts. The list's distances and energies, per Cu, are from rougher runs with fewer k-points, on the structure relaxed from parallel spins. With the two compared states relaxed and with the full k-points, this state lies 12.9 meV per Cu below parallel spins. The list leaves out further states, from −7.5 up.", "Without a U, the gap in r²SCAN of a compound with moments on an open d shell can be several times too narrow."]}}